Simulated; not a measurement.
{"material": "amorphous SiO₂/largely crystalline HfO₂ with an oxide layer of 75% In and 25% Ho", "family": "dipole layers between amorphous silica and largely crystalline hafnia", "design": {"dopant": "Ho", "codopant": "In", "share": 75}, "added_cations_1e14_per_cm2": {"Ho": 1.81, "In": 5.44}, "method": "Learned potentials made this structure. NEP89 quenched the two films, and PET-MAD relaxed them, and then, with every mass set to 25 u, melted the middle of the stack at 5000 K, held it at 3200 K for 4.5 ps, cooled it to 1400 K in 9 ps and then to 100 K, and relaxed it. r²SCAN in our DFT code at 500 eV (PAW, Γ point, dipole correction) then relaxed it for up to 12 steps, towards 0.12 eV/Å. Atoms tagged 0 stayed where the potentials put them, and those tagged 2 moved as one body. The undoped stacks' and crystalline oxides' values were calculated beforehand in our DFT code, with the same PAW files. A threshold shift is the vacuum step of a blank, which is the same stack with a layer of HfO₂, less this stack's. The learned potential is poor for open 4f shells, so it melted Y in place of Ho, and only the DFT relaxation tells the two apart. There Ho is trivalent, with its 4f electrons held in the core, so their levels are left out of the gap.", "check_against_measurements": "This method missed its check: for six elements, differences between mean shifts were 0.32 V off, where 0.25 was allowed and predicting no change gives 0.44. That supports a large change's direction, and not its size. The other quantities are unchecked. No measured shift was compared for Ho. No measured shift was compared for In.", "limits": "There is no silicon channel, gate metal or fixed charge, and the layer was put at the interface by hand. The potentials have no explicit long-range electrostatics. PET-MAD's energies favour large dipoles more than r²SCAN's do, so it probably exaggerates differences between layers. The slab's free faces can set its gap. The melt's height is fixed by an assumed volume for each oxide, which the added thickness mostly repeats.", "note": "This is one small glass. Its step scatters from glass to glass by 0.6 to 1.2 V, depending on the layer, so only the mean of many is a prediction. A state's shares are as our DFT code divides it among the atoms, and another division would give other shares.", "caution": "Some of these results are doubtful; see the notes after them.", "zero_of_the_shifts": "The blank only adds HfO₂ to HfO₂, which should shift nothing, yet its vacuum step lies 0.26 ± 0.05 V from that of the stack with no layer, for an unknown cause. So the zero of these shifts is unsure by about that much, and those from the blank were mostly more negative than the measured ones. This layer's mean shift is negative from the blank and positive from the stack with no layer, so the calculation doesn't show which way it moves a threshold.", "threshold_shift_of_all_cells_V": {"mean": -0.193, "standard_error": 0.067, "cells": 126, "mean_from_the_stack_with_no_layer": 0.059}, "r2SCAN": {"vacuum_step_hafnia_less_silica_eV": -1.087, "slab_gap_eV": 3.314, "highest_filled_state_shares": {"O": 0.95, "Si": 0.0, "Hf": 0.05, "Ho": 0.0, "In": 0.0}, "lowest_empty_state_shares": {"O": 0.57, "Si": 0.02, "Hf": 0.08, "Ho": 0.01, "In": 0.33}, "threshold_shift_V": -0.302, "largest_force_left_eV_per_angstrom": 0.079, "dopants": {"Ho": {"effective_coordination_number": 4.4, "oxygen_bond_angstrom": 2.214, "share_of_its_oxygens_on_Si": 0.9, "share_of_its_oxygens_on_Hf": 0.2}, "In": {"effective_coordination_number": 4.88, "oxygen_bond_angstrom": 2.141, "share_of_its_oxygens_on_Si": 0.36, "share_of_its_oxygens_on_Hf": 0.6}}, "Si_O_Si_bridges": 40, "oxygens_on_one_Si": 16, "O_O_bonds": 0}, "structure_from_the_learned_potentials": {"cell_angstrom": [10.5, 10.5, 29.0], "elements": "O O O Si O O Si Si O O O O O O Si O O Si Si O O O Si O O Si Si Si Si O O O Si Si O O O O O O O O O Si O Si O O O O O O Si Si Si O Si O Si O Si O O Si O Si Si O O O O O O O Hf O O O Hf O O O Hf O O O O Hf Hf Hf O Hf Hf Hf O Hf Hf O Hf O Hf Hf O O O Hf Hf O O O O O Hf O O O Hf O O O Hf Hf O Hf O Hf Hf O O O O O O O O O Hf O O O O O O O O Ho Ho O O In O O O O O O O In O O In In In In", "tags": "00101011101100111000011000001111010101111000110011001100011111110000110021212221121112122211212111211121221221111212221222212111111222112222121211111111111111111111", "positions_angstrom": [[1.993, 1.491, 8.819], [4.124, 2.274, 7.422], [2.636, 0.106, 12.755], [9.264, 4.665, 5.897], [8.658, 9.174, 10.135], [5.684, 2.677, 5.39], [5.032, 9.828, 9.431], [3.365, 3.919, 11.305], [10.451, 0.14, 11.217], [8.797, 4.752, 7.452], [5.226, 0.464, 12.743], [0.731, 5.972, 9.904], [2.145, 7.383, 7.882], [10.11, 0.345, 8.574], [5.515, 7.769, 13.483], [2.235, 0.12, 17.461], [3.436, 3.544, 9.707], [0.971, 0.713, 7.811], [4.201, 2.12, 5.816], [4.209, 0.537, 5.454], [8.827, 8.846, 5.907], [3.293, 2.552, 12.144], [7.33, 9.604, 9.377], [0.707, 1.694, 6.528], [6.186, 9.282, 5.887], [2.077, 8.446, 6.649], [9.853, 7.606, 6.217], [4.667, 9.713, 6.275], [2.344, 1.668, 13.119], [4.315, 8.476, 12.632], [4.883, 6.529, 14.393], [6.714, 4.825, 8.94], [0.854, 7.152, 8.846], [8.626, 3.553, 11.3], [7.365, 2.613, 7.521], [4.657, 4.806, 11.694], [4.688, 10.034, 7.863], [3.888, 9.903, 10.532], [0.34, 6.621, 12.604], [0.714, 8.576, 9.727], [2.652, 2.052, 14.648], [10.065, 7.369, 7.843], [2.804, 2.816, 5.243], [7.881, 3.848, 8.439], [6.304, 0.269, 9.894], [9.994, 1.116, 12.416], [1.689, 9.894, 7.254], [1.978, 3.761, 7.52], [9.94, 4.424, 11.654], [6.47, 6.879, 12.501], [3.549, 8.567, 5.974], [7.71, 10.076, 7.91], [4.051, 10.027, 12.198], [0.634, 5.49, 11.487], [2.926, 2.761, 8.389], [8.186, 3.61, 5.224], [1.425, 3.113, 6.135], [6.083, 8.44, 9.476], [9.066, 0.886, 15.182], [7.905, 10.411, 15.77], [3.618, 10.159, 16.706], [8.774, 2.104, 12.008], [0.785, 1.986, 12.825], [10.164, 9.792, 9.891], [9.304, 6.249, 5.481], [7.235, 2.443, 5.899], [7.643, 9.903, 6.3], [7.726, 0.898, 5.608], [8.683, 3.264, 9.707], [2.052, 4.772, 11.699], [0.268, 4.088, 5.564], [0.856, 7.983, 5.666], [8.316, 4.788, 23.723], [9.485, 8.279, 20.175], [1.772, 3.035, 23.347], [9.993, 3.211, 17.919], [8.314, 1.289, 23.719], [0.3, 10.037, 21.962], [9.687, 8.286, 22.248], [4.219, 1.283, 20.014], [6.373, 8.88, 14.291], [0.298, 3.038, 21.96], [5.812, 8.152, 18.674], [7.828, 1.327, 18.288], [9.307, 4.771, 20.171], [3.023, 10.043, 21.764], [6.566, 9.869, 19.442], [1.773, 10.036, 23.349], [1.773, 6.535, 23.343], [7.023, 6.536, 23.351], [2.958, 4.858, 16.103], [2.963, 3.035, 19.5], [4.439, 8.288, 22.246], [2.846, 10.056, 19.583], [3.067, 8.288, 23.715], [8.562, 10.058, 19.449], [8.622, 6.561, 19.554], [4.54, 3.151, 17.961], [7.019, 3.036, 23.348], [9.688, 7.84, 15.733], [8.508, 3.024, 19.454], [1.131, 4.839, 17.246], [0.624, 1.287, 23.775], [10.108, 6.268, 18.163], [3.067, 4.786, 23.714], [9.686, 1.286, 22.248], [0.518, 1.389, 17.889], [5.876, 8.29, 23.776], [5.549, 3.035, 21.958], [7.89, 5.428, 14.722], [6.517, 3.172, 19.677], [6.605, 6.436, 19.496], [5.75, 4.724, 18.707], [3.025, 6.538, 21.76], [4.221, 8.254, 20.152], [5.551, 6.538, 21.961], [4.434, 1.286, 22.248], [0.626, 4.789, 23.773], [8.086, 8.218, 18.135], [8.274, 10.037, 21.764], [7.022, 10.036, 23.348], [9.685, 4.787, 22.248], [8.317, 8.286, 23.721], [3.732, 3.03, 15.959], [0.626, 8.284, 23.774], [2.882, 6.615, 19.638], [0.191, 8.046, 17.555], [10.385, 1.182, 16.012], [1.747, 6.888, 16.99], [1.738, 1.337, 19.661], [7.59, 4.527, 17.83], [8.273, 6.536, 21.765], [0.301, 6.536, 21.954], [5.874, 4.786, 23.772], [5.836, 7.75, 16.76], [1.874, 4.864, 19.241], [4.438, 4.786, 22.244], [5.873, 1.286, 23.774], [3.02, 3.032, 21.76], [3.065, 1.288, 23.723], [4.241, 4.714, 20.158], [8.271, 3.04, 21.764], [4.354, 9.715, 18.133], [5.553, 10.038, 21.955], [2.036, 2.879, 17.524], [6.1, 5.963, 10.553], [6.164, 0.891, 14.559], [4.288, 6.414, 18.208], [4.613, 0.917, 16.253], [8.576, 3.937, 16.119], [1.766, 8.312, 19.248], [7.309, 4.361, 11.78], [10.452, 4.772, 15.62], [8.137, 2.245, 14.984], [9.537, 1.321, 20.085], [3.445, 8.973, 15.682], [5.375, 3.294, 14.812], [5.821, 1.285, 18.684], [9.433, 0.289, 13.695], [10.194, 9.985, 18.153], [7.634, 8.344, 15.928], [6.143, 4.871, 13.579], [9.787, 6.261, 14.291], [3.778, 6.944, 16.125]]}, "structure_after_r2SCAN": {"cell_angstrom": [10.5, 10.5, 29.0], "elements": "O O O Si O O Si Si O O O O O O Si O O Si Si O O O Si O O Si Si Si Si O O O Si Si O O O O O O O O O Si O Si O O O O O O Si Si Si O Si O Si O Si O O Si O Si Si O O O O O O O Hf O O O Hf O O O Hf O O O O Hf Hf Hf O Hf Hf Hf O Hf Hf O Hf O Hf Hf O O O Hf Hf O O O O O Hf O O O Hf O O O Hf Hf O Hf O Hf Hf O O O O O O O O O Hf O O O O O O O O Ho Ho O O In O O O O O O O In O O In In In In", "tags": "00101011101100111000011000001111010101111000110011001100011111110000110021212221121112122211212111211121221221111212221222212111111222112222121211111111111111111111", "positions_angstrom": [[1.993, 1.491, 8.819], [4.124, 2.274, 7.422], [2.756, 0.008, 12.75], [9.264, 4.665, 5.897], [8.674, 9.229, 10.168], [5.684, 2.677, 5.39], [5.057, 9.818, 9.416], [3.474, 3.872, 11.283], [10.58, 0.148, 11.172], [8.797, 4.752, 7.452], [5.344, 0.391, 12.686], [0.819, 5.919, 9.839], [2.145, 7.383, 7.882], [10.11, 0.345, 8.574], [5.771, 7.723, 13.353], [2.554, -0.034, 17.296], [3.488, 3.537, 9.68], [0.971, 0.713, 7.811], [4.201, 2.12, 5.816], [4.209, 0.537, 5.454], [8.827, 8.846, 5.907], [3.375, 2.479, 12.077], [7.351, 9.62, 9.384], [0.707, 1.694, 6.528], [6.186, 9.282, 5.887], [2.077, 8.446, 6.649], [9.853, 7.606, 6.217], [4.667, 9.713, 6.275], [2.476, 1.578, 13.083], [4.515, 8.391, 12.544], [5.177, 6.442, 14.236], [6.715, 4.808, 8.938], [0.854, 7.152, 8.846], [8.753, 3.523, 11.247], [7.365, 2.613, 7.521], [4.776, 4.743, 11.661], [4.688, 10.034, 7.863], [3.918, 9.848, 10.518], [0.468, 6.613, 12.48], [0.703, 8.548, 9.738], [2.851, 1.932, 14.598], [10.065, 7.369, 7.843], [2.804, 2.816, 5.243], [7.881, 3.848, 8.439], [6.311, 0.279, 9.882], [10.114, 1.086, 12.387], [1.689, 9.894, 7.254], [1.978, 3.761, 7.52], [10.09, 4.358, 11.594], [6.739, 6.877, 12.356], [3.549, 8.567, 5.974], [7.71, 10.076, 7.91], [4.167, 9.943, 12.172], [0.764, 5.446, 11.415], [2.926, 2.761, 8.389], [8.186, 3.61, 5.224], [1.425, 3.113, 6.135], [6.119, 8.445, 9.46], [9.28, 0.763, 15.142], [8.128, 10.282, 15.729], [3.92, 9.994, 16.522], [8.899, 2.081, 11.976], [0.908, 1.92, 12.85], [10.188, 9.794, 9.884], [9.304, 6.249, 5.481], [7.235, 2.443, 5.899], [7.643, 9.903, 6.3], [7.726, 0.898, 5.608], [8.751, 3.25, 9.656], [2.184, 4.757, 11.676], [0.268, 4.088, 5.564], [0.856, 7.983, 5.666], [8.694, 4.606, 23.537], [9.851, 8.084, 19.971], [2.149, 2.853, 23.161], [10.331, 3.075, 17.761], [8.691, 1.107, 23.533], [0.678, 9.855, 21.776], [10.064, 8.104, 22.062], [4.594, 1.108, 19.814], [6.623, 8.839, 14.163], [0.676, 2.856, 21.774], [6.152, 7.998, 18.487], [8.197, 1.197, 18.14], [9.687, 4.604, 20.002], [3.401, 9.861, 21.578], [6.903, 9.735, 19.224], [2.15, 9.854, 23.163], [2.15, 6.353, 23.157], [7.401, 6.354, 23.165], [3.274, 4.72, 15.951], [3.308, 2.87, 19.33], [4.816, 8.106, 22.06], [3.202, 9.891, 19.41], [3.444, 8.106, 23.529], [8.903, 9.879, 19.29], [8.939, 6.364, 19.37], [4.886, 3.001, 17.788], [7.397, 2.854, 23.162], [10.006, 7.746, 15.617], [8.862, 2.867, 19.318], [1.448, 4.694, 17.099], [1.001, 1.105, 23.589], [10.44, 6.094, 17.98], [3.444, 4.604, 23.528], [10.064, 1.104, 22.062], [0.835, 1.229, 17.758], [6.253, 8.108, 23.59], [5.926, 2.853, 21.772], [8.177, 5.348, 14.644], [6.873, 3.041, 19.488], [6.918, 6.292, 19.351], [6.091, 4.593, 18.531], [3.403, 6.356, 21.574], [4.588, 8.081, 19.974], [5.929, 6.356, 21.775], [4.811, 1.104, 22.062], [1.003, 4.607, 23.587], [8.396, 8.049, 17.984], [8.652, 9.855, 21.578], [7.399, 9.854, 23.162], [10.062, 4.605, 22.062], [8.694, 8.104, 23.535], [4.027, 2.892, 15.823], [1.003, 8.102, 23.588], [3.239, 6.452, 19.472], [0.527, 7.894, 17.443], [10.649, 1.021, 15.894], [2.072, 6.743, 16.838], [2.105, 1.167, 19.507], [7.97, 4.484, 17.721], [8.651, 6.354, 21.579], [0.678, 6.354, 21.768], [6.252, 4.604, 23.586], [6.167, 7.548, 16.58], [2.232, 4.706, 19.077], [4.815, 4.604, 22.058], [6.25, 1.104, 23.588], [3.397, 2.85, 21.574], [3.443, 1.106, 23.537], [4.6, 4.547, 19.98], [8.648, 2.858, 21.578], [4.662, 9.5, 17.927], [5.93, 9.856, 21.769], [2.358, 2.723, 17.383], [6.115, 5.956, 10.522], [6.437, 0.76, 14.418], [4.621, 6.247, 18.032], [4.918, 0.761, 16.094], [8.911, 3.832, 16.007], [2.122, 8.149, 19.096], [7.44, 4.335, 11.712], [10.778, 4.637, 15.456], [8.366, 2.13, 14.963], [9.92, 1.152, 19.889], [3.736, 8.824, 15.481], [5.654, 3.167, 14.68], [6.178, 1.149, 18.465], [9.531, 0.203, 13.614], [10.52, 9.826, 17.996], [7.941, 8.21, 15.768], [6.418, 4.799, 13.525], [10.077, 6.172, 14.217], [4.077, 6.803, 15.974]]}, "notes_on_the_results": {"known_limit": "Where our DFT code holds a lanthanide's 4f shell in the core, it uses pslibrary's PAW files with an added f projector. That projector was set by agreement with VASP, so a repeat in VASP isn't wholly independent. "}, "run_times": ["melt and quench of 2 cells with the learned potential PET-MAD, 64 runs (164 atoms): 1,989 to 6,169 s each on 4 vCPUs (AMD EPYC, Intel Xeon).", "r²SCAN relaxation in our DFT code, 128 runs (164 atoms): 141 to 1,187 s each on 16 vCPUs (AMD EPYC, Intel Xeon).", "HSE06 single point in our DFT code, 4 runs (164 atoms): 423 to 1,317 s each on 16 vCPUs (AMD EPYC, Intel Xeon)."]}